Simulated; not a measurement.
{"formula": "Zn2FeRh3O8", "space_group": "R-3m", "property": "magnetic ordering temperature, exchange couplings and magnons", "method": {"name": "r²SCAN+U (U = 2.5 eV on Fe) fit to collinear orders' energies, with a classical Monte Carlo", "program": "The DFT code and UppASD 6.0.2", "known_error": "On oxides and fluorides with a U it was mostly too low, and came within a quarter of the measured ordering temperature for 7 of 9 in our first test but only 1 of 11 in a second, where it gave 0.1 to 2 times the measured one, and it was far too high for a ferromagnetic iodide."}, "notes": ["These values belong to the calculated collinear order, which may well not be the real one, and another order would have others.", "The couplings are from the energies of collinear orders, with the relaxed crystal held. 6 runs were made, in cells of up to 28 atoms. The k-meshes have 32 to 36 points.", "They are fitted to E = −Σ J e·e over pairs of unit vectors, so a positive J favours parallel spins. There are 3 couplings, out to 8.5 Å, which take in those of longer bonds. They have as many terms as there are energies, so nothing tests the fit.", "The model leaves out anisotropy, which can hold a collinear order against a small gain.", "The Curie–Weiss temperature is much rougher than an ordering temperature, and can have the wrong sign where couplings compete.", "A coupling's neighbours are the number of such pairs that an atom of its first site has, on average.", "With the same couplings, quantum spins S would have mean-field and Curie–Weiss temperatures (S + 1)/S times as large as these classical ones.", "With a U the couplings and magnons may still be too strong. Classical spins order too low, which can hide that in the temperature.", "The remaining notes are on the crystal's structure and ground state.", "In our tests on oxides, the gap in r²SCAN with a U missed measured ones by 0.5 eV on average, and was about as often too wide as too narrow.", "r²SCAN+U can choose the wrong magnetic order, or give one to a crystal that really has none."], "caution": "Some of these results are doubtful; see the notes after them.", "structure": {"cell": {"a": 6.07, "c": 14.383}, "sites": [["Zn", "6c", 0, 0, 0.3792], ["Fe", "3a", 0, 0, 0], ["Rh", "9d", 0.5, 0, 0.5], ["O", "6c", 0, 0, 0.24], ["O", "18h", 0.1539, 0.8461, 0.0856]], "relaxed_in": "r²SCAN+U (U = 2.5 eV on Fe)", "starting_structure": "a guess, made by putting other elements into another crystal's structure, and relaxing or resizing it with learned potentials"}, "values": {"neel_temperature_K": null, "mean_field_temperature_K": null, "curie_weiss_temperature_K": -40, "model_keeps_the_order": false, "magnon_bandwidth_meV": null, "mean_spins_with_what_they_induce_μB": {"Fe": 5.0}, "chief_couplings": [{"pair": "Fe–Fe", "distance_Å": 5.94, "neighbours": 6, "spins": "67% opposed", "J_meV": -0.62}, {"pair": "Fe–Fe", "distance_Å": 6.07, "neighbours": 6, "spins": "67% opposed", "J_meV": -1.05}, {"pair": "Fe–Fe", "distance_Å": 8.49, "neighbours": 6, "spins": "parallel", "J_meV": -0.05}]}, "ground_state": {"method": "r²SCAN+U", "program": "dft", "energy_above_hull_meV_per_atom": 0, "magnetic_order": "antiferromagnetic"}, "notes_on_the_results": {"notes": ["All of one atom's couplings add up to: Fe +3.02 meV. In such a sum each counts as positive where it favours this order. In the model, parallel spins lie 6.7 meV per spin above this order, with the structure held.", "Cooled in UppASD, the model ends in a spiral or canted state, 0.21 meV per spin below this order. That gain is 12.2% of the cooled state's energy. In that state the Fe–Fe pairs at 6.07 Å that are parallel in this order have a mean cosine of −0.90, and the Fe–Fe pairs at 6.07 Å that are opposed in this order have a mean cosine of −0.22.", "In a classical Monte Carlo (UppASD) the cooled state orders at 4.4 K, against 13 K in mean field. Since that state isn't the collinear order that was calculated, neither of its temperatures is given as a value."]}, "run_times": {"this_property": ["r²SCAN+U single point, 4 runs (28 atoms, spin-polarised): from 11 s (32 k-points) to 15 s (36 k-points) on 16 vCPUs, summing to 49 s.", "r²SCAN+U single point, 2 runs (28 atoms, 32 k-points, spin-polarised): 17 to 20 s each on 4 vCPUs (AMD EPYC).", "UppASD, classical Heisenberg Monte Carlo temperature scan with the model's ground state (2 spins and 18 couplings per cell, supercells of some thousands of spins): 18 s on 16 vCPUs (Intel Xeon).", "Together these used 20 vCPU-minutes."]}}